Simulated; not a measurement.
{"formula": "CePtZn", "space_group": "Pnma", "property": "surface energy and work function", "of": {"face": "(0 0 1)", "termination": "Ce, with Pt at 0.67 Å beneath it as cut"}, "method": {"name": "r²SCAN on a slab", "program": "dft", "known_error": "In our r²SCAN tests on four faces of Fe and Ni, work functions were 0.25 to 1.0 eV too low, and Fe's mean surface energy matched measurement; other magnets' are untested."}, "notes": ["The slab was started in the crystal's magnetic order, and no other was tried at the face.", "Its f electrons can settle in other orbitals than the crystal's, which isn't checked directly. In our tests that moved a metal's surface energy by about 0.1 J/m², and made an oxide's far too high.", "The surface stress is rough: in our test on one face of a metal, it went from 0.8 to 1.9 N/m with the mesh and the thickness.", "The moments are sizes, for each element's outermost atoms, however deep those lie. Each is within a sphere whose radius is about 0.4 of its atom's shortest bond, so a change in that bond at the face changes the value by that alone.", "The cut breaks 19.6 Ce–Zn (3.13 to 3.17 Å), 13.1 Ce–Pt (3.04 Å), 6.5 Ce–Ce (3.64 Å) and 6.5 Pt–Zn (2.72 Å) bonds per nm², for the two new faces together.", "The slab is bare and stoichiometric. A learned potential (PET-OMat) chose its cut and starting positions, from which r²SCAN relaxed it. A reconstruction may have been missed, and no other thickness was tried.", "The values leave out spin–orbit coupling.", "The remaining notes are on the crystal's structure and ground state.", "r²SCAN leaves the 4f electron of trivalent Ce at the Fermi level, which can make an insulator a metal. A partly filled 4f shell has several states in r²SCAN, and a calculation can end in one that is up to 0.1 eV per atom above the lowest.", "r²SCAN can give a metal moments that are too large, or that the real one lacks, and can choose the wrong order."], "caution": "Some of these results are doubtful; see the notes after them.", "structure": {"cell": {"a": 7.047, "b": 4.337, "c": 8.084}, "sites": [["Ce", "4c", 0.0327, 0.25, 0.1934], ["Pt", "4c", 0.2642, 0.25, 0.8889], ["Zn", "4c", 0.1477, 0.25, 0.5675]], "relaxed_in": "r²SCAN", "starting_structure": "a calculated one from the Materials Project", "slab": {"atoms": 24, "thickness_A": 16.2, "surface_cell": {"a": 4.34, "b": 7.05, "gamma": 90.0}}}, "values": {"surface_energy_J_per_m2": 1.29, "work_function_eV": 2.55, "tensile_surface_stress_averaged_over_directions_N_per_m": 1.2, "outer_atoms_move_out_from_slab_middle_A": {"Ce": -0.05}, "moment_within_spheres_of_topmost_atoms_μB": {"Ce": 1.11}, "their_moment_within_spheres_in_the_crystal_μB": {"Ce": 0.9}}, "ground_state": {"method": "r²SCAN", "program": "dft", "energy_above_hull_meV_per_atom": 0, "magnetic_order": "ferromagnetic", "kind_of_order_is_decided_in_this_method": false}, "notes_on_the_results": {"notes": ["Another cut of this face, which the learned potential puts about as low or lower, wasn't calculated to the end or failed a check.", "The remaining notes are on the crystal's structure and ground state.", "Learned potentials relaxed some other structures of this formula and put them higher, and DFT didn't calculate them, so one may still be lower.", "The magnetic order is undecided, since the lowest states are too close to rank with confidence."]}, "run_times": {"this_property": ["The learned potential PET-OMat, first guess at the structure, which DFT may not use (12 atoms): 16 s on 4 vCPUs (AMD EPYC).", "The learned potential PET-OMat, screening and relaxations of candidate slabs, 3 runs (at most 96 atoms): from 41 s (1 face) to 3.5 min (13 faces) on 16 vCPUs (AMD EPYC), summing to 4.9 min.", "r²SCAN relaxation in a fixed cell, with its SCF unconverged, 4 runs (spin-polarised, cell with vacuum): from 5.8 min (24 atoms, 45 k-points) to 29 min (48 atoms, 20 k-points) on 16 vCPUs, summing to 61 min.", "r²SCAN relaxation in a fixed cell, 4 runs (spin-polarised, cell with vacuum): from 44 min (24 atoms, 54 k-points, 6 steps) to 3.0 h (48 atoms, 20 k-points, 5 steps) on 32 vCPUs, summing to 6.1 h.", "r²SCAN single point, with its SCF unconverged, 4 runs (spin-polarised, cell with vacuum): from 19 min (24 atoms, 91 k-points) to 51 min (48 atoms, 35 k-points) on 16 vCPUs, summing to 2.1 h.", "r²SCAN single point, 4 runs (spin-polarised, cell with vacuum): from 69 min (24 atoms, 104 k-points) to 3.0 h (48 atoms, 35 k-points) on 32 vCPUs (Intel Xeon), summing to 7.0 h.", "r²SCAN single point, 3 runs (12 atoms, spin-polarised): from 8.4 min (936 k-points) to 8.9 min (840 k-points) on 16 vCPUs, summing to 26 min.", "Together these used 478 vCPU-hours.", "These runs were for 4 cuts of its faces together."]}}